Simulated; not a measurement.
{"material": "amorphous Sn₅₃In₄₇ oxide", "nominal_atomic_percent": {"In": 17.0, "O": 63.83, "Sn": 19.17}, "how_its_cells_were_made": "The learned potential PET-MAD-S 1.6 cooled 6 melts of about 100 atoms (starting temperature 3300 to 3800 K) at 73 to 230 K/ps, with its pressure corrected to DFT's, to 45% of their starting temperature, and then to 300 K in a few ps. VASP, in r²SCAN+rVV10 without spin, then relaxed each glass's atoms and volume at 0 K. Springs kept the hot anions from pairing. So fast a quench leaves more disorder than a real glass has, and the composition may really crystallise or unmix.", "cells": 6, "density": {"method": "The volume that VASP's r²SCAN+rVV10 gave after the learned potential's quench.", "known_error": "It was 4% from the measured density (root mean square) in 45 oxide glasses and dense films.", "g_per_cm3": 6.72}, "thermal_conductivity": {"method": "Calculated by the harmonic theory of Allen and Feldman, in r²SCAN+rVV10 without spin, by our plane-wave PAW DFT code. That relaxed each cell's atoms again at its volume, to 0.003 eV/Å, and found its force constants by perturbation theory, at 500 eV and Γ. They were interpolated to 4×4×4 wavevectors, with the long-ranged forces of the Born charges. A mode's diffusivity sums its couplings to the others by the heat flux, and we gave that sum's delta function a Gaussian's standard deviation of 1 to 1.1 meV, which is four spacings of the lower half of the modes. The modes have Bose–Einstein statistics, and the structure is frozen at every temperature. Anharmonicity, the long free paths of sound waves, any electrons' heat and a film's interfaces are left out.", "known_error": "It usually reads low, and it failed its check on films. For about 55 bulk oxide glasses at room temperature, it gave a median 0.8 of the measured value, and 0.65 to 1.1 for eight in ten. About a quarter of those were measured as diffusivities, which we multiplied by our own heat capacities. For 19 oxide and nitride films the median was 0.8 too, but that range was 0.5 to 1.6, and it predicted the changes between one laboratory's films no better than assuming none. In–Zn and In–Ga–Zn oxides read 0.45 to 0.75, and no oxide of Hf or Zr could be checked. Other temperatures are nearly unchecked, and the cold values can be much lower still, as Si₃N₄'s was at 100 K.", "numerical_tests": "In tests on three to fourteen oxide cells each, other k-points, a higher cutoff or HSE06 moved the value at 300 K by under 2%. Twice the atoms moved Al₂O₃'s by 2%, and SiO₂'s by −1 ± 8%. VASP's force constants, with our own sum, agreed within 3% in two cells.", "cautions": ["Some of these results are doubtful; see the notes after them."], "at_300_k_w_per_m_k": 0.809, "its_standard_error_over_the_cells": 0.01, "by_cell_at_300_k_w_per_m_k": {"1": 0.814, "2": 0.835, "3": 0.862, "4": 0.785, "5": 0.763, "6": 0.796}, "thermal_diffusivity_at_300_k_mm2_per_s": 0.329, "by_temperature_w_per_m_k": {"100 K": 0.439, "150 K": 0.584, "200 K": 0.687, "250 K": 0.759, "300 K": 0.809, "400 K": 0.871, "500 K": 0.904, "600 K": 0.924}, "notes_on_the_results": {"cautions": ["In cell 2, the Bragg reflections are near or over our limit for a glass, so there may be some crystalline order."]}}, "minimum_thermal_conductivity": {"method": "Cahill and Pohl's formula, for comparison, with the speeds of sound from Voigt's averages of VASP's r²SCAN+rVV10 elastic constants. For those a learned potential proposed how the ions follow a strain.", "known_error": "For about 75 oxides and nitrides, the value at 300 K was a median 1.0 times the measured one, and 0.7 to 1.6 for eight in ten. Such cells' Young's moduli average about a fifth under the measured ones, so the speeds are probably a tenth low.", "longitudinal_and_transverse_speeds_km_per_s": [5.14, 2.66], "at_300_k_w_per_m_k": 0.94, "at_high_temperature_w_per_m_k": 1.1}, "thermodynamics": {"method": "Our harmonic sums over the same r²SCAN+rVV10 modes of our DFT code, at constant volume.", "known_error": "They weren't checked against measurements. They leave out anharmonicity, expansion, the glass transition and the configurational entropy.", "heat_capacity_j_per_g_k": {"100 K": 0.158, "150 K": 0.233, "200 K": 0.291, "250 K": 0.335, "300 K": 0.366, "400 K": 0.405, "500 K": 0.428, "600 K": 0.441}, "vibrational_entropy_at_300_k_j_per_k_and_mole_of_atoms": 20.8, "zero_point_energy_mev_per_atom": 65.2}, "vibrations": {"method": "Our sums over the same harmonic r²SCAN+rVV10 modes and Allen–Feldman diffusivities of our DFT code, with the cells pooled. A participation ratio is 1 where all atoms share a mode's energy equally.", "known_error": "They weren't checked against measurements. In four cells of various glasses, VASP's wavenumbers agreed within about 5 cm⁻¹ (root mean square). So small a cell describes the lowest band poorly, and overstates a localised mode's participation ratio.", "columns": ["per cent of the modes", "their mean diffusivity in mm²/s", "per cent of the conductivity at 300 K", "their mean participation ratio at Γ", "per cent of the infrared intensity at Γ, by the Born charges of every cell"], "by_wavenumber_per_cm": {"0 to 50": [1.7, 0.849, 5.8, 0.17, 0.2], "50 to 100": [8.2, 0.491, 15.7, 0.26, 1.3], "100 to 150": [10.9, 0.441, 18.4, 0.31, 1.8], "150 to 200": [9.8, 0.395, 14.4, 0.37, 4.5], "200 to 250": [9.3, 0.309, 10.3, 0.38, 6.7], "250 to 300": [7.7, 0.233, 6.2, 0.37, 8.4], "300 to 350": [6.0, 0.212, 4.2, 0.3, 9.7], "350 to 400": [5.5, 0.22, 3.7, 0.25, 10.2], "400 to 450": [6.6, 0.253, 4.7, 0.26, 14.3], "450 to 500": [6.8, 0.284, 5.0, 0.28, 13.7], "500 to 550": [6.6, 0.271, 4.3, 0.26, 9.4], "550 to 600": [5.9, 0.243, 3.1, 0.26, 6.9], "600 to 650": [5.4, 0.226, 2.4, 0.22, 6.4], "650 to 700": [4.7, 0.17, 1.4, 0.17, 3.7], "700 to 750": [3.2, 0.089, 0.5, 0.09, 1.9], "750 to 800": [1.5, 0.03, 0.1, 0.04, 0.8], "800 to 850": [0.1, 0.017, 0.0, 0.03, 0.2], "850 to 900": [0.1, 0.0, 0.0, 0.02, 0.0]}}, "dielectric_response": {"method": "Perturbation theory in r²SCAN+rVV10 by our DFT code, on a shifted 2×2×2 mesh, with the ions' part from the harmonic modes at Γ. One soft mode can dominate that part in a cell, so these are medians over every cell.", "known_error": "These weren't themselves checked against measurements. In 356 oxide cells both constants were a median 2% above those of a method in VASP, whose static constant erred by about 25% against measured oxides. That one was 1.6 to 1.8 times too high for five of nine films with much La or Zr, and only 0.4 to 0.6 of the four highest measured constants, those of Nb₂O₅, SrTa₂O₆, LaLuO₃ and a bismuth borate.", "electronic_dielectric_constant": 4.34, "static_dielectric_constant": 15.0, "mean_born_charges_e": {"In": 3.35, "O": -2.11, "Sn": 4.05}}, "notes_on_the_results": {"remarks": ["1 of the 6 melts showed Bragg peaks at first, and ended amorphous only when cooled again, faster."]}, "run_times": ["r²SCAN+rVV10 relaxation, perturbation theory with a field and Allen–Feldman sums in our DFT code, 6 runs (97 to 102 atoms): 597 to 771 s each on 16 vCPUs (AMD EPYC)."]}